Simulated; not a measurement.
{"series": "Atoms on a site of Sn, beside a vacancy on a site of Se across the layer, in monolayer SnSe", "what_changes": "what is put in", "about": "These values are gathered from the members' own records, and the series may have further members that aren't given here. A pair of members is compared in the methods that have both. The methods disagree on it if two put it in opposite orders, each by more than any stated margin, and it's otherwise too close to tell if one is within that margin. Signs are counted likewise. A percentage is null where the mean size is within the margin. Agreement between methods doesn't show that they're right.", "quantities": [{"quantity": "the neutral defect's formation energy, with every element from its own phase, in eV", "methods_and_checks": ["Plane-wave DFT, of single defects or pairs in free-standing monolayers, in cells of 72 to 252 sites at Γ, with no spin–orbit coupling. Each charge's lowest shape and spin was searched for, and charged cells are corrected to a lone defect. HSE06, r²SCAN+rVV10 and rev-vdW-DF2 are relaxed on their own lattices. The screened hybrid, whose exact exchange follows the sheet's screening, is a single point on HSE06's structure. X_Y is X on a site of Y, v a vacancy, ad an adatom and i an interstitial. The levels missed their lab check, by about 15% of the gap against 12 that were measured on substrates, and ordered those no better than chance. HSE06's type of doping was right in 24 of 26 cases. No formation energy was checked against a measurement."], "members": [{"member": "v_Sn–v_Se(across)", "HSE06": 1.69, "r²SCAN+rVV10": 1.76, "rev-vdW-DF2": 1.76}, {"member": "In_Sn–v_Se(across)", "note": "In rev-vdW-DF2 a carrier spreads over the cell, unlike in HSE06. At the charge 0, r²SCAN+rVV10 has another shape or spin than HSE06, and rev-vdW-DF2 starts from that.", "HSE06": 2.11, "r²SCAN+rVV10": 2.05, "rev-vdW-DF2": 1.9}], "agreement": {"margin": 0.1, "all methods": {"on_each_member's_sign": {"agree": 2, "disagree": 0}, "on_each_pair's_order": {"agree": 1, "disagree": 0}}, "r²SCAN+rVV10 against HSE06": {"on_each_member's_sign": {"agree": 2, "disagree": 0}, "on_each_pair's_order": {"agree": 1, "disagree": 0}, "mean_difference": 0.005, "mean_absolute_difference_as_percent_of_the_mean_size": 3.4, "mean_absolute_difference_in_changes_between_members_as_percent_of_their_mean_size": 31.0}, "rev-vdW-DF2 against HSE06": {"on_each_member's_sign": {"agree": 2, "disagree": 0}, "on_each_pair's_order": {"agree": 1, "disagree": 0}, "mean_difference": -0.07, "mean_absolute_difference_as_percent_of_the_mean_size": 7.4, "mean_absolute_difference_in_changes_between_members_as_percent_of_their_mean_size": 66.7}}}, {"quantity": "the (+1/0) level, in eV above the middle of each method's own gap", "methods_and_checks": ["Plane-wave DFT, of single defects or pairs in free-standing monolayers, in cells of 72 to 252 sites at Γ, with no spin–orbit coupling. Each charge's lowest shape and spin was searched for, and charged cells are corrected to a lone defect. HSE06, r²SCAN+rVV10 and rev-vdW-DF2 are relaxed on their own lattices. The screened hybrid, whose exact exchange follows the sheet's screening, is a single point on HSE06's structure. X_Y is X on a site of Y, v a vacancy, ad an adatom and i an interstitial. The levels missed their lab check, by about 15% of the gap against 12 that were measured on substrates, and ordered those no better than chance. HSE06's type of doping was right in 24 of 26 cases. No formation energy was checked against a measurement."], "members": [{"member": "v_Sn–v_Se(across)", "note": "HSE06's gap is 1.60 eV. In HSE06 the charge +1 is never the lowest (negative U).", "HSE06": -0.96, "screened hybrid": -1.07}, {"member": "In_Sn–v_Se(across)", "note": "HSE06's gap is 1.60 eV. In rev-vdW-DF2 a carrier spreads over the cell, unlike in HSE06. At the charge 0, r²SCAN+rVV10 has another shape or spin than HSE06, and rev-vdW-DF2 starts from that. In HSE06 the charge 0 is never the lowest (negative U).", "HSE06": 0.35, "screened hybrid": 0.24, "r²SCAN+rVV10": 0.22, "rev-vdW-DF2": 0.28}], "agreement": {"margin": 0.1, "all methods": {"on_each_member's_sign": {"agree": 2, "disagree": 0}, "on_each_pair's_order": {"agree": 1, "disagree": 0}}, "screened hybrid against HSE06": {"on_each_member's_sign": {"agree": 2, "disagree": 0}, "on_each_pair's_order": {"agree": 1, "disagree": 0}, "mean_difference": -0.11, "mean_absolute_difference_as_percent_of_the_mean_size": 16.8, "mean_absolute_difference_in_changes_between_members_as_percent_of_their_mean_size": 0.0}}}, {"quantity": "the (0/-1) level, in eV above the middle of each method's own gap", "methods_and_checks": ["Plane-wave DFT, of single defects or pairs in free-standing monolayers, in cells of 72 to 252 sites at Γ, with no spin–orbit coupling. Each charge's lowest shape and spin was searched for, and charged cells are corrected to a lone defect. HSE06, r²SCAN+rVV10 and rev-vdW-DF2 are relaxed on their own lattices. The screened hybrid, whose exact exchange follows the sheet's screening, is a single point on HSE06's structure. X_Y is X on a site of Y, v a vacancy, ad an adatom and i an interstitial. The levels missed their lab check, by about 15% of the gap against 12 that were measured on substrates, and ordered those no better than chance. HSE06's type of doping was right in 24 of 26 cases. No formation energy was checked against a measurement."], "members": [{"member": "v_Sn–v_Se(across)", "note": "HSE06's gap is 1.60 eV.", "HSE06": 0.61, "screened hybrid": 0.53, "r²SCAN+rVV10": 0.49, "rev-vdW-DF2": 0.54}, {"member": "In_Sn–v_Se(across)", "note": "HSE06's gap is 1.60 eV. In rev-vdW-DF2 a carrier spreads over the cell, unlike in HSE06. At the charge 0, r²SCAN+rVV10 has another shape or spin than HSE06, and rev-vdW-DF2 starts from that. At the charge -1 the same atoms were 0.2 eV lower as another defect, in r²SCAN+rVV10's rough search, which isn't counted. In HSE06 the charge 0 is never the lowest (negative U).", "HSE06": 0.27, "screened hybrid": 0.22, "r²SCAN+rVV10": 0.35, "rev-vdW-DF2": 0.29}], "agreement": {"margin": 0.1, "all methods": {"on_each_member's_sign": {"agree": 2, "disagree": 0}, "on_each_pair's_order": {"agree": 1, "disagree": 0}}, "screened hybrid against HSE06": {"on_each_member's_sign": {"agree": 2, "disagree": 0}, "on_each_pair's_order": {"agree": 1, "disagree": 0}, "mean_difference": -0.065, "mean_absolute_difference_as_percent_of_the_mean_size": 14.8, "mean_absolute_difference_in_changes_between_members_as_percent_of_their_mean_size": 8.8}, "r²SCAN+rVV10 against HSE06": {"on_each_member's_sign": {"agree": 2, "disagree": 0}, "on_each_pair's_order": {"agree": 1, "disagree": 0}, "mean_difference": -0.02, "mean_absolute_difference_as_percent_of_the_mean_size": 22.7, "mean_absolute_difference_in_changes_between_members_as_percent_of_their_mean_size": 58.8}, "rev-vdW-DF2 against HSE06": {"on_each_member's_sign": {"agree": 2, "disagree": 0}, "on_each_pair's_order": {"agree": 1, "disagree": 0}, "mean_difference": -0.025, "mean_absolute_difference_as_percent_of_the_mean_size": 10.2, "mean_absolute_difference_in_changes_between_members_as_percent_of_their_mean_size": 26.5}}}]}